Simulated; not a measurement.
{"formula": "C4H11N2O6P", "space_group": "P2_1", "property": "relaxed structure and formation energy", "method": {"name": "r²SCAN+rVV10", "program": "dft", "known_error": "On molecular and organic crystals with hydrogen in our tests, none with a Hubbard U, it put 14 formation energies 0.1 eV per atom below their measured enthalpies, and made volumes 5% too small, on average. Its competing phases and elements may have used any of our builds. Put on one zero, their energies agreed within 0.13 meV per atom in nine of ten, but about one magnetic run in fifty ended in another state."}, "notes": ["The hull is built from a list of measured and predicted phases of these elements, in the same method. Most of those were relaxed by a learned potential and then loosely by DFT, which in a few left the potential's cell as it was.", "The formation energy leaves out zero-point energy, which matters with so much hydrogen, and in our tests those of compounds rich in N–H bonds lay 0.06 to 0.19 eV per atom below their measured enthalpies.", "The cohesive energy is relative to free atoms, and not to free molecules.", "An organic compound can lie far above the hull and still keep, since its bonds change only over high barriers.", "The groups are judged by their atoms' distances, and leave out bonds to metals.", "A label such as C1 counts that element's sites, in the structure's order.", "The formation energy is relative to graphite, H₂ molecules, black P (measured enthalpies usually start from red P or else from white P, which lies higher), O₂ molecules and N₂ molecules.", "Our list of phases has no other structure of this formula, so none was compared.", "In a crystal of molecules, the gap in r²SCAN+rVV10 was typically 35 to 45% narrower than by G₀W₀ in our tests."], "values": {"formation_energy_eV_per_atom": -0.802, "energy_above_hull_meV_per_atom": 155, "cohesive_energy_eV_per_atom": 4.42, "band_gap_eV": 5.35, "gap_is_direct": false, "least_direct_gap_eV": 5.39, "density_g_per_cm3": 1.63, "volume_Å3_per_atom": 9.08, "magnetic_order": "none", "covalent_groups_of_non_metals_per_formula_unit": {"C4H9N2O3": 1, "H2PO3": 1}, "dimensions_of_bonding": 0, "is_polar": true, "nearest_neighbours_Å": {"H–O": 1.0, "H–N": 1.02, "C–H": 1.09, "C–O": 1.22, "H–P": 1.4, "P–O": 1.51}, "neighbours": {"C1 and C4": "2 H at 1.09 Å (108° apart), 1 N at 1.44 to 1.47 Å and 1 C at 1.51 Å (N–C–C 111 to 114°)", "C2": "1 O at 1.23 Å, 1 N at 1.34 Å (O–C–N 123°) and 1 C at 1.51 Å", "C3": "2 O at 1.22 and 1.31 Å (124° apart) and 1 C at 1.51 Å", "H1, H2, H4 and H7": "1 C at 1.09 Å", "H3 and H5": "1 N at 1.02 to 1.03 Å, facing 1 O at 1.81 to 1.83 Å (N–H···O 150 to 171°)", "H6": "1 O at 1.04 Å, facing 1 O at 1.47 Å (O–H···O 170°)", "H8": "1 P at 1.40 Å", "H9 and H10": "1 N at 1.05 Å, facing 1 O at 1.69 to 1.70 Å (N–H···O 171 to 176°)", "H11": "1 O at 1.00 Å, facing 1 O at 1.63 Å (O–H···O 174°)", "P": "1 H at 1.40 Å and 3 O (1 at 1.51, 1 at 1.52 and 1 at 1.58 Å)", "O1 and O3": "1 C at 1.22 to 1.23 Å", "O2": "1 H at 1.04 Å and 1 C at 1.31 Å", "O4": "1 H at 1.00 Å and 1 P at 1.58 Å", "O5": "1 H at 1.47 Å (bonded to another atom) and 1 P at 1.52 Å", "O6": "1 P at 1.51 Å", "N1": "1 H at 1.02 Å and 2 C at 1.34 and 1.44 Å (C–N–C 120°)", "N2": "3 H (1 at 1.03 and 2 at 1.05 Å) and 1 C at 1.47 Å"}, "lowest_mixture_of_other_formulas": [{"formula": "(NH4)2HPO4", "space_group": "P2_1/c", "share_of_atoms": 0.333, "formation_energy_eV_per_atom": -1.097, "structure_is_from": "the Materials Project"}, {"formula": "NH4H2PO4", "space_group": "Fdd2", "share_of_atoms": 0.25, "formation_energy_eV_per_atom": -1.296, "structure_is_from": "the Materials Project"}, {"formula": "NH4HCO3", "space_group": "Pccn", "share_of_atoms": 0.208, "formation_energy_eV_per_atom": -0.965, "structure_is_from": "the Materials Project"}, {"formula": "C", "share_of_atoms": 0.146}, {"formula": "H2O", "space_group": "R-3", "share_of_atoms": 0.062, "formation_energy_eV_per_atom": -1.067, "structure_is_from": "the Materials Project"}], "energy_above_that_mixture_meV_per_atom": 155}, "measured": ["Measured at 295 K: a = 9.343 Å, b = 4.924 Å, c = 10.003 Å and β = 90.88° (Averbuch-Pouchot, Acta Crystallographica C, 1993; COD 2001824). The relaxed volume is 5.2% smaller. In the measured cell, the relaxed fractional coordinates put every atom but H within 0.20 Å of its measured place, and every H within 0.39 Å. A measured place of H is often rough, above all where it was found with X-rays, which hardly see H and put it too near the atom that it is bonded to.", "Measured: volume 9.59 Å³/atom (295 K, diffraction)."], "structure": {"cell": {"a": 8.915, "b": 4.891, "c": 10.003, "beta": 91.61}, "sites": [["C", "2a", 0.0134, -0.0153, 0.1651], ["C", "2a", 0.1225, 0.6049, 0.6394], ["C", "2a", 0.1554, 0.1485, 0.1892], ["C", "2a", 0.2215, 0.5, 0.531], ["H", "2a", 0.0434, 0.7973, 0.1128], ["H", "2a", 0.0625, 0.6008, 0.9009], ["H", "2a", 0.0855, 0.2109, 0.6975], ["H", "2a", 0.1533, 0.4028, 0.4523], ["H", "2a", 0.246, 0.8575, 0.4152], ["H", "2a", 0.2848, 0.4105, 0.1023], ["H", "2a", 0.299, 0.3471, 0.5726], ["H", "2a", 0.3239, 0.1739, 0.8578], ["H", "2a", 0.3618, 0.8389, 0.5497], ["H", "2a", 0.3927, 0.6456, 0.4126], ["H", "2a", 0.4082, 0.6546, 0.9425], ["P", "2a", 0.4409, 1.0071, 0.815], ["O", "2a", 0.1005, 0.8515, 0.6569], ["O", "2a", 0.184, 0.3073, 0.0878], ["O", "2a", 0.2348, 0.1302, 0.2903], ["O", "2a", 0.3898, 0.705, 0.8464], ["O", "2a", 0.4203, 0.582, 0.1011], ["O", "2a", 0.4533, 0.0347, 0.6657], ["N", "2a", 0.0604, 0.4107, 0.7141], ["N", "2a", 0.3092, 0.724, 0.4735]], "relaxed_in": "r²SCAN+rVV10", "before_relaxation": {"source": "a measured one from the Crystallography Open Database", "space_group": "P2_1", "cell": {"a": 9.343, "b": 4.924, "c": 10.003, "beta": 90.88}, "sites": [["C", "2a", 0.0038, 0, 0.1627], ["C", "2a", 0.1319, 0.6067, 0.6423], ["C", "2a", 0.1443, 0.1396, 0.1914], ["C", "2a", 0.2286, 0.4952, 0.5366], ["H", "2a", 0.028, 0.8468, 0.111], ["H", "2a", 0.06, 0.6298, 0.893], ["H", "2a", 0.084, 0.2778, 0.707], ["H", "2a", 0.17, 0.4158, 0.466], ["H", "2a", 0.26, 0.8208, 0.428], ["H", "2a", 0.261, 0.3528, 0.101], ["H", "2a", 0.294, 0.3758, 0.571], ["H", "2a", 0.352, 0.1318, 0.858], ["H", "2a", 0.355, 0.7828, 0.537], ["H", "2a", 0.383, 0.6438, 0.42], ["H", "2a", 0.397, 0.6528, 0.927], ["P", "2a", 0.4513, 0.9868, 0.8159], ["O", "2a", 0.1106, 0.8519, 0.6548], ["O", "2a", 0.1804, 0.2982, 0.0938], ["O", "2a", 0.215, 0.1076, 0.2921], ["O", "2a", 0.3895, 0.6999, 0.8501], ["O", "2a", 0.4153, 0.5448, 0.1029], ["O", "2a", 0.4636, 0.0047, 0.6675], ["N", "2a", 0.0722, 0.4202, 0.7197], ["N", "2a", 0.3134, 0.7123, 0.4753]]}}, "notes_on_the_results": {"notes": ["DFT reaches this structure both by itself and after a learned potential has taken the relaxation's first steps. No distortion of lower symmetry was looked for, except any that an order of spins or orbitals brings, so the crystal may be unstable against one.", "Its volume ends 5% smaller than in the measured structure from which it began. The calculation leaves out thermal and zero-point expansion.", "The strongest bonds, judged by their lengths, form separate C₄H₉O₃N₂ and H₂PO₃ groups, and the shortest contact between those is H–O at 1.47 Å. Between atoms other than H it is O–O at 2.50 Å.", "The relaxed crystal is itself among the listed phases, and the Materials Project or the COD lists a sample in its space group.", "No moments survive from a start with parallel spins.", "The band gap is indirect, from the zone-boundary point k = (0, 0, 0.5) to Γ. The least direct gap lies at the zone-boundary point k = (0, 0, 0.5). Here k is in the reciprocal axes of the conventional cell."]}, "run_times": {"relaxation_and_ground_state": ["The learned potential PET-MAD, first guess at the structure, which DFT may not use (48 atoms): 25 s on 4 vCPUs (Intel Xeon).", "r²SCAN+rVV10 single point, 2 runs (48 atoms, 24 k-points, spin-polarised): 13 to 15 s each on 16 vCPUs (AMD EPYC).", "r²SCAN+rVV10 relaxation, 4 runs (48 atoms): from 14 s (90 k-points, 2 steps) to 29 s (24 k-points, 12 steps) on 16 vCPUs (AMD EPYC), summing to 80 s.", "r²SCAN+rVV10 single point with band energies, 2 runs (48 atoms, 24 k-points): 10 s (bands at 11 k-points) and 22 s (bands at 61 k-points) on 16 vCPUs (AMD EPYC).", "Together these used 39 vCPU-minutes."]}}